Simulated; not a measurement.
{"material": "Cu(111) on WC-ended W₂C(110) (ζ-Fe₂N structure)", "family": "metal films on conducting carbides and nitrides", "design": {"metal": "Cu(111)", "substrate": "W2C(110):WC"}, "interface": "Cu(111) on WC-ended W₂C(110) (ζ-Fe₂N structure)", "metal_structure": "fcc", "model": "A clean film on a clean face, at 0 K. It is strained to a common cell with at least six of its atoms to a layer, and never to a smaller one or a multiple of that, even where the two lattices match, so it usually meets the face at many different sites. The work of adhesion is the work to part them, or twice the metal's surface energy if that is less. The contact angle follows from it by the Young–Dupré equation.", "method": "r²SCAN+rVV10 with PAW at 450 eV, in the DFT code. The learned potential PET-MAD searched for the face's reconstruction and the film's placing, and DFT relaxed the lowest that it found, with the ceramic's lower half held and the film's outer layers rigid. There is no dipole correction. Each material's crystal and surface energy, and an insulator's band edges, were calculated once beforehand, and aren't among this design's timed runs.", "check_against_measurements": {"summary": "The work of adhesion was compared with published wetting, mostly read at second hand (Samsonov 1980, Xiao 1996, Nicholas 1998, Frage 2002, and others). Nearly all is of liquid drops, whose works were divided by 0.78, the median ratio of the liquids' measured tensions to the calculated surface energies. Only six pairs on these crystals were scored, too few for a verdict. Changes between Ag, Cu, Co and Ni on TiN were 0.89 J/m² off, against 1.68 for predicting none. The one change of substrate was 2.7 J/m² off, against a single doubtful angle for Co on ZrN, so the least change is supported only for a change of metal. On TiN and TiC, Ag, Cu, Co and Sn came out 0.5 to 1.2 J/m² too high. Pairs that reacted in the laboratory or were disputed were left out, though some are allowed here, such as Co on TiC. The angle was not scored, and the height is unchecked. Those six are all on the rock salt structure. Two that were found later, Cu on Mo₂C and Ag on Ti₂SnC, were missed by 0.1 and 0.2 J/m². The second was calculated to wet fully, so its value is just twice silver's surface energy. The other structures are unchecked, as are films of Sb, Bi and compounds.", "properties": {"work of adhesion": {"bar": "missed, with an error in a change of 1.30 J/m² where at most 0.45 was allowed, on 4 independent changes where 8 were needed", "least_change_taken_as_resolved": "1.5 J/m²"}}}, "warnings": ["This face's ending names its highest atoms, or an ionic crystal's highest cation, which needn't make up its whole outer plane."], "caution": "Some of these results are doubtful; see the notes after them.", "work_of_adhesion_J_per_m2": 3.49, "work_to_part_J_per_m2": 3.49, "work_to_part_before_sides_relax_J_per_m2": 4.65, "work_to_part_by_PET_MAD_J_per_m2": 2.86, "given_back_as_sides_relax_J_per_m2": {"film": 0.92, "ceramic": 0.25}, "contact_angle_degrees": 28, "metal_surface_energy_J_per_m2": 1.85, "ceramic_surface_energy_mean_of_both_faces_J_per_m2": 3.34, "first_layer_above_highest_ceramic_atom_angstrom": 1.45, "first_layer_to_nearest_ceramic_atom": {"Cu–W": {"least_angstrom": 2.49, "mean_angstrom": 2.62, "film_atoms": 14, "film_atoms_near_the_least": 14, "near_means_within_angstrom": 0.35}, "Cu–C": {"least_angstrom": 1.98, "mean_angstrom": 2.46, "film_atoms": 14, "film_atoms_near_the_least": 9, "near_means_within_angstrom": 0.35}}, "in_the_top_angstrom_of_a_cell_of_the_bare_face": "2 C and 2 W", "area_angstrom2": 79.8, "film_principal_strains": [0.0642, -0.0246], "angle_as_laid_between_film_shortest_in_plane_bond_and_face_shortest_repeat_degrees": 0.0, "k_mesh": [5, 2, 1], "crystals": ["W₂C is indexed in Pbcn, with a = 4.710 Å, b = 6.064 Å, c = 5.195 Å, as DFT relaxed it. It started from the Materials Project's entry mp-2034, which PET-MAD relaxed first."], "structure_relaxed_by_PET_MAD": {"cell_angstrom": [[0.0, 5.195, 0.0], [-15.358, 0.0, 0.0], [0.0, 0.0, 29.211]], "elements": ["W", "W", "W", "W", "C", "C", "C", "C", "C", "C", "C", "C", "W", "W", "W", "W", "W", "W", "W", "W", "W", "W", "W", "W", "W", "W", "W", "W", "C", "C", "C", "C", "C", "C", "C", "C", "W", "W", "W", "W", "W", "W", "W", "W", "W", "W", "W", "W", "W", "W", "W", "W", "C", "C", "C", "C", "C", "C", "C", "C", "W", "W", "W", "W", "W", "W", "W", "W", "W", "W", "W", "W", "Cu", "Cu", "Cu", "Cu", "Cu", "Cu", "Cu", "Cu", "Cu", "Cu", "Cu", "Cu", "Cu", "Cu", "Cu", "Cu", "Cu", "Cu", "Cu", "Cu", "Cu", "Cu", "Cu", "Cu", "Cu", "Cu", "Cu", "Cu", "Cu", "Cu", "Cu", "Cu", "Cu", "Cu", "Cu", "Cu", "Cu", "Cu", "Cu", "Cu", "Cu", "Cu", "Cu", "Cu", "Cu", "Cu", "Cu", "Cu", "Cu", "Cu", "Cu", "Cu", "Cu", "Cu", "Cu", "Cu"], "positions_angstrom": [[-4.642, 2.018, 5.8], [-12.321, 2.018, 5.8], [-0.802, 0.579, 5.801], [-8.481, 0.579, 5.801], [-6.541, 1.214, 5.5], [-14.22, 1.214, 5.5], [-2.702, 1.382, 5.501], [-10.38, 1.382, 5.501], [-4.028, 3.89, 6.342], [-11.707, 3.89, 6.342], [-0.188, 3.902, 6.342], [-7.867, 3.902, 6.342], [-5.946, 4.73, 6.638], [-13.625, 4.73, 6.638], [-2.106, 3.062, 6.638], [-9.785, 3.062, 6.638], [-3.294, 0.368, 7.41], [-10.972, 0.368, 7.41], [-7.132, 2.228, 7.411], [-14.811, 2.228, 7.411], [-4.407, 3.017, 8.35], [-12.086, 3.017, 8.35], [-0.568, 4.775, 8.35], [-8.247, 4.775, 8.35], [-5.637, 0.405, 9.237], [-13.316, 0.405, 9.237], [-1.797, 2.193, 9.237], [-9.476, 2.193, 9.237], [-3.704, 1.272, 9.292], [-11.383, 1.272, 9.292], [-7.544, 1.325, 9.292], [-15.223, 1.325, 9.292], [-1.036, 3.896, 10.202], [-8.715, 3.896, 10.202], [-4.876, 3.896, 10.202], [-12.554, 3.896, 10.202], [-2.965, 4.774, 10.249], [-10.644, 4.774, 10.249], [-6.804, 3.019, 10.249], [-14.483, 3.019, 10.249], [-0.293, 0.415, 11.188], [-7.974, 0.423, 11.17], [-4.135, 2.181, 11.17], [-11.815, 2.178, 11.187], [-1.537, 3.03, 12.081], [-9.233, 3.045, 12.073], [-5.38, 4.766, 12.063], [-13.062, 4.746, 12.084], [-2.706, 0.393, 12.989], [-10.375, 0.382, 12.978], [-6.539, 2.22, 12.98], [-14.213, 2.193, 12.999], [-0.777, 1.292, 13.024], [-8.462, 1.318, 12.986], [-4.62, 1.31, 12.995], [-12.296, 1.276, 13.023], [-4.334, 4.028, 15.751], [-11.992, 3.923, 15.864], [-0.506, 3.788, 15.814], [-8.099, 3.885, 15.804], [-15.315, 4.726, 13.918], [-7.668, 4.768, 13.885], [-3.793, 3.08, 13.86], [-11.476, 3.018, 13.931], [-5.188, 0.492, 14.799], [-12.801, 0.394, 14.846], [-1.322, 2.134, 14.847], [-8.949, 2.154, 14.81], [-6.199, 3.103, 15.477], [-13.851, 2.927, 15.519], [-2.365, 4.81, 15.528], [-9.984, 4.747, 15.494], [-13.158, 3.95, 17.702], [-13.208, 6.507, 17.622], [-15.161, 5.522, 16.504], [-17.567, 3.754, 17.789], [-15.407, 7.863, 17.578], [-17.386, 6.358, 17.623], [-19.716, 5.161, 17.467], [-22.134, 4.409, 17.625], [-19.167, 7.424, 16.434], [-21.724, 6.833, 17.541], [-24.146, 6.037, 17.495], [-11.078, 5.06, 17.713], [-24.328, 8.489, 17.544], [-11.12, 7.352, 16.483], [-11.701, 3.471, 19.617], [-11.806, 6.118, 19.689], [-13.984, 5.047, 19.632], [-16.111, 3.856, 19.683], [-13.946, 7.651, 19.632], [-16.089, 6.449, 19.633], [-18.328, 5.234, 19.623], [-20.53, 4.078, 19.578], [-18.326, 7.789, 19.664], [-20.455, 6.657, 19.58], [-22.709, 5.678, 19.625], [-24.882, 4.581, 19.598], [-22.729, 8.19, 19.564], [-24.959, 7.163, 19.576], [-10.28, 3.235, 21.655], [-10.28, 5.833, 21.655], [-12.474, 4.72, 21.655], [-14.668, 3.606, 21.655], [-12.474, 7.317, 21.655], [-14.668, 6.204, 21.655], [-16.862, 5.091, 21.655], [-19.056, 3.978, 21.655], [-16.862, 7.688, 21.655], [-19.056, 6.575, 21.655], [-21.25, 5.462, 21.655], [-23.444, 4.349, 21.655], [-21.25, 8.059, 21.655], [-23.444, 6.946, 21.655], [-13.205, 3.483, 23.711], [-13.205, 6.08, 23.711], [-15.399, 4.967, 23.711], [-17.593, 3.854, 23.711], [-15.399, 7.565, 23.711], [-17.593, 6.451, 23.711], [-19.787, 5.338, 23.711], [-21.981, 4.225, 23.711], [-19.787, 7.936, 23.711], [-21.981, 6.822, 23.711], [-24.175, 5.709, 23.711], [-11.011, 4.596, 23.711], [-24.175, 8.307, 23.711], [-11.011, 7.194, 23.711]]}, "structure_relaxed_by_DFT": {"cell_angstrom": [[0.0, 5.195, 0.0], [-15.358, 0.0, 0.0], [0.0, 0.0, 29.211]], "elements": ["W", "W", "W", "W", "C", "C", "C", "C", "C", "C", "C", "C", "W", "W", "W", "W", "W", "W", "W", "W", "W", "W", "W", "W", "W", "W", "W", "W", "C", "C", "C", "C", "C", "C", "C", "C", "W", "W", "W", "W", "W", "W", "W", "W", "W", "W", "W", "W", "W", "W", "W", "W", "C", "C", "C", "C", "C", "C", "C", "C", "W", "W", "W", "W", "W", "W", "W", "W", "W", "W", "W", "W", "Cu", "Cu", "Cu", "Cu", "Cu", "Cu", "Cu", "Cu", "Cu", "Cu", "Cu", "Cu", "Cu", "Cu", "Cu", "Cu", "Cu", "Cu", "Cu", "Cu", "Cu", "Cu", "Cu", "Cu", "Cu", "Cu", "Cu", "Cu", "Cu", "Cu", "Cu", "Cu", "Cu", "Cu", "Cu", "Cu", "Cu", "Cu", "Cu", "Cu", "Cu", "Cu", "Cu", "Cu", "Cu", "Cu", "Cu", "Cu", "Cu", "Cu", "Cu", "Cu", "Cu", "Cu", "Cu", "Cu"], "positions_angstrom": [[-4.642, 2.018, 5.8], [-12.321, 2.018, 5.8], [-0.802, 0.579, 5.801], [-8.481, 0.579, 5.801], [-6.541, 1.214, 5.5], [-14.22, 1.214, 5.5], [-2.702, 1.382, 5.501], [-10.38, 1.382, 5.501], [-4.028, 3.89, 6.342], [-11.707, 3.89, 6.342], [-0.188, 3.902, 6.342], [-7.867, 3.902, 6.342], [-5.946, 4.73, 6.638], [-13.625, 4.73, 6.638], [-2.106, 3.062, 6.638], [-9.785, 3.062, 6.638], [-3.294, 0.368, 7.41], [-10.972, 0.368, 7.41], [-7.132, 2.228, 7.411], [-14.811, 2.228, 7.411], [-4.407, 3.017, 8.35], [-12.086, 3.017, 8.35], [-0.568, 4.775, 8.35], [-8.247, 4.775, 8.35], [-5.637, 0.405, 9.237], [-13.316, 0.405, 9.237], [-1.797, 2.193, 9.237], [-9.476, 2.193, 9.237], [-3.704, 1.272, 9.292], [-11.383, 1.272, 9.292], [-7.544, 1.325, 9.292], [-15.223, 1.325, 9.292], [-1.036, 3.896, 10.202], [-8.715, 3.896, 10.202], [-4.876, 3.896, 10.202], [-12.554, 3.896, 10.202], [-2.965, 4.774, 10.249], [-10.644, 4.774, 10.249], [-6.804, 3.019, 10.249], [-14.483, 3.019, 10.249], [-0.3, 0.421, 11.163], [-7.979, 0.426, 11.148], [-4.141, 2.179, 11.148], [-11.823, 2.17, 11.165], [-1.544, 3.056, 12.093], [-9.252, 3.059, 12.088], [-5.397, 4.742, 12.08], [-13.077, 4.729, 12.096], [-2.707, 0.414, 12.976], [-10.388, 0.394, 12.97], [-6.545, 2.2, 12.971], [-14.22, 2.187, 12.98], [-0.793, 1.3, 13.006], [-8.487, 1.314, 12.973], [-4.636, 1.312, 12.974], [-12.314, 1.276, 13.007], [-4.305, 3.996, 15.765], [-11.978, 3.911, 15.851], [-0.491, 3.834, 15.81], [-8.048, 3.916, 15.79], [-15.327, 4.688, 13.842], [-7.673, 4.728, 13.82], [-3.799, 3.122, 13.791], [-11.487, 3.058, 13.862], [-5.132, 0.472, 14.781], [-12.763, 0.395, 14.837], [-1.278, 2.174, 14.828], [-8.897, 2.161, 14.807], [-6.159, 3.099, 15.453], [-13.838, 2.921, 15.481], [-2.36, 4.831, 15.487], [-9.951, 4.724, 15.446], [-13.18, 3.928, 17.667], [-13.19, 6.494, 17.563], [-15.13, 5.594, 16.389], [-17.589, 3.748, 17.726], [-15.398, 7.861, 17.529], [-17.364, 6.36, 17.57], [-19.708, 5.207, 17.439], [-22.124, 4.416, 17.566], [-19.09, 7.378, 16.317], [-21.736, 6.834, 17.486], [-24.172, 6.057, 17.443], [-11.085, 5.043, 17.64], [-24.313, 8.505, 17.507], [-11.08, 7.328, 16.441], [-11.698, 3.461, 19.546], [-11.797, 6.104, 19.614], [-13.978, 5.026, 19.579], [-16.119, 3.839, 19.61], [-13.94, 7.628, 19.574], [-16.08, 6.437, 19.568], [-18.32, 5.232, 19.564], [-20.528, 4.074, 19.516], [-18.322, 7.784, 19.601], [-20.462, 6.656, 19.518], [-22.714, 5.662, 19.561], [-24.889, 4.579, 19.539], [-22.719, 8.178, 19.499], [-24.954, 7.159, 19.524], [-10.278, 3.225, 21.576], [-10.278, 5.822, 21.576], [-12.472, 4.709, 21.576], [-14.666, 3.596, 21.576], [-12.472, 7.307, 21.576], [-14.666, 6.194, 21.576], [-16.86, 5.08, 21.576], [-19.054, 3.967, 21.576], [-16.86, 7.678, 21.576], [-19.054, 6.565, 21.576], [-21.248, 5.451, 21.576], [-23.442, 4.338, 21.576], [-21.248, 8.049, 21.576], [-23.442, 6.936, 21.576], [-13.203, 3.472, 23.632], [-13.203, 6.07, 23.632], [-15.397, 4.957, 23.632], [-17.591, 3.843, 23.632], [-15.397, 7.554, 23.632], [-17.591, 6.441, 23.632], [-19.785, 5.328, 23.632], [-21.979, 4.214, 23.632], [-19.785, 7.925, 23.632], [-21.979, 6.812, 23.632], [-24.173, 5.699, 23.632], [-11.009, 4.586, 23.632], [-24.173, 8.296, 23.632], [-11.009, 7.183, 23.632]]}, "notes_on_the_results": {"warnings": ["The first layer has been pulled out of shape. For 3 of its 14 Cu, the nearest atom of the film's other layers is 3.40 to 3.43 Å away, against 2.51 Å as it was laid. Parting the film just behind that layer wasn't calculated."]}, "run_times": ["search of a film's placings with PET-MAD (128 atoms): 142 s on 16 vCPUs (AMD EPYC).", "r²SCAN+rVV10 relaxation of a slab, 5 runs (56 to 128 atoms): 53 to 937 s each on 16 vCPUs (AMD EPYC)."]}